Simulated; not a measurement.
{"formula": "CsAg5Te3", "space_group": "P4_2/mnm", "property": "refractive index and optical absorption", "method": {"name": "r²SCAN+rVV10 by independent particles, moved to HSE06's gap, without excitons, local fields, phonons or spin–orbit coupling", "program": "dft", "known_error": "In our test on PbTe, whose gap spin–orbit coupling nearly closes, this method falsely made it a solar cell of 28% efficiency."}, "notes": ["The onsets share the error of HSE06's gap. In our tests on 80 compounds of Cu or Ag, HSE06 missed the measured gap by 0.35 eV on average, and was usually too narrow.", "The remaining notes are on the crystal's structure and ground state.", "The ground state's band edges weren't searched for again with spin–orbit coupling, so its gap with that may be too wide. The ground state's two gaps alone don't show whether spin–orbit coupling has inverted the bands.", "r²SCAN+rVV10 puts Cu's and Ag's filled d levels too high, so such a compound's gap is typically 0.6 to 1.1 eV too narrow, and can close."], "caution": "Some of these results are doubtful; see the notes after them.", "values": {"refractive_index_at_long_wavelengths": 3.13, "electronic_permittivity": 9.81, "refractive_index_at_589_nm": 3.42, "refractive_index_at_589_nm_by_polarisation": {"across c": 3.5, "along c": 3.29}, "birefringence_at_long_wavelengths": 0.072, "birefringence_at_589_nm": 0.212, "abbe_number": null, "onset_of_direct_absorption_at_1_per_μm_eV": 0.79, "onset_above_band_gap_eV": 0.26, "onset_of_direct_absorption_at_10_per_μm_eV": 1.98, "direct_absorption_at_589_nm_per_μm": 13, "efficiency_of_an_ideal_solar_cell_0.5_μm_thick_by_direct_absorption_percent": 13.6}, "structure": {"cell": {"a": 14.619, "c": 4.547}, "sites": [["Cs", "4f", 0.1114, 0.1114, 0], ["Ag", "4g", 0.1802, 0.8198, 0], ["Ag", "8i", 0.0143, 0.3977, 0], ["Ag", "8i", 0.211, 0.415, 0], ["Te", "4f", 0.3998, 0.3998, 0], ["Te", "8i", 0.1765, 0.6146, 0]], "relaxed_in": "r²SCAN+rVV10", "starting_structure": "a measured one from the Crystallography Open Database"}, "ground_state": {"method": "r²SCAN+rVV10", "program": "dft", "energy_above_hull_meV_per_atom": 0, "magnetic_order": "none"}, "notes_on_the_results": {"notes": ["Spin–orbit coupling takes much of r²SCAN's gap, so this spectrum, which lacks it, may be far from the real one.", "Every transition is moved up by 0.35 eV, which makes the least direct gap 0.52 eV, as in HSE06. That is also its band gap.", "The transition across r²SCAN+rVV10's least direct gap, at Γ, is weak: its Kane energy 2|p|²/m is 0.26 eV, as a mean over polarisations (0.00 across c and 0.79 along c). The first transition at that point whose mean Kane energy is 1 eV or more lies 0.25 eV higher.", "Some polarisation reaches 1 per μm at 0.54 eV, and each has done so by 0.79 eV. But they don't all reach it at once until 1.59 eV. By axis, it is first reached at 0.78 eV across c and 0.54 eV along c.", "Up to 8 eV, the mean ε₂, smoothed by 0.1 eV, has peaks of 1.7 at 1.0 eV and 11 at 4.5 eV.", "Light of 589 nm lies above the direct gap, so the index there is the real part of a complex one, which we haven't tested and which can change fast with the wavelength. The mean index doesn't rise from 656 nm to 486, where it is 3.49 and 3.38, so it has no Abbe number.", "Sunlight (AM1.5G) offers 66.1 mA/cm² above the band gap of 0.52 eV, of which a film 500 nm thick on a mirror, with no reflection at its front, absorbs 57.2. With only the radiative loss of a perfect absorber with that gap, a film's efficiency would be 13.6%. That is as uncertain as the absorption near the edge.", "The shift exceeds the gap that it corrects, so the strength of the absorption near the edge is uncertain. If p, d or f levels of Te form a band edge, spin–orbit coupling mixes them, which can brighten a weak or forbidden transition, though not one that parity forbids, and can shrink the spread between polarisations."]}, "run_times": {"this_property": ["HSE06 single point with band energies, 2 runs (36 atoms, 6 k-points): 48 s (bands at 2 k-points) and 1.7 min (bands at 3 k-points) on 32 vCPUs (AMD EPYC).", "HSE06 single point (36 atoms, 6 k-points): 5.3 min on 32 vCPUs (AMD EPYC).", "r²SCAN+rVV10 single point with independent-particle optics, 2 runs (36 atoms, 32 k-points): 54 s (1 k-point for the optics, 46 empty bands) and 31 min (173 empty bands, k·p interpolation between the k-points) on 16 vCPUs (AMD EPYC).", "Together these used 13 vCPU-hours."]}}